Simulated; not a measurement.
{"material": "amorphous In₀.₆La₀.₄O₁.₅ on GaN", "family": "amorphous insulators on GaN and silicon carbide", "design": {"channel": "GaN", "host": "In", "guest": "La", "share": 0.4, "nitrogen": 0}, "what": "one periodic stack of amorphous In₀.₆La₀.₄O₁.₅ and GaN(0001), with two interfaces", "formula": "Ga120In26La18H18N120O75", "method": "Quenched from the melt with the learned potential PET-MAD, and partly relaxed in r²SCAN with the channel's inner planes held. The barriers use this stack's line-up, HSE06 edges for the channel, and dielectric-dependent PBE0 edges for the vibrating glass. The channel is two mirrored halves, whose backs are capped with hydrogen and face each other across a gap.", "check_against_measurements": {"summary": "Barriers for holes were compared with 18 photoemission values from three groups, mostly of simple oxides on GaN. A change of insulator within one group's values was 0.63 eV off, against 1.03 eV for predicting no change, but among the metal oxides alone it was hardly better than predicting no change. Barriers for electrons failed the same check (1.6 eV off, no better than no change), and oxynitrides, the interface's own dipole and the other properties are unchecked.", "properties": {"barrier for holes": {"bar": "missed, with an error in a change of 0.63 eV, where 0.5 was allowed and predicting no change gives 1.03", "least_change_taken_as_resolved": "0.65 eV"}}, "failed": {"barrier for electrons": "an error in a change of 1.63 eV, against a bar of 0.50 and 1.60 for predicting no change"}}, "known_limit": "Against 12 measured cases on GaN and SiC, ten of this method's conduction edges were within about 0.8 eV, as often high as low. MgO's was about 3 eV too low, and that of an oxide of Al and Ti 1.5 eV too high. So a change in the barrier for electrons between insulators was no better than predicting none.", "caveats": ["By our own rule, a cell is partly crystallised if its cations' strongest Bragg peak is over half a perfect crystal's. Glassy ones have 0.15 to 0.4 of it, and some lie between.", "The hybrid's gaps of these glasses can miss those of real films by about 2 eV either way. Silica's is 9.9 eV against a measured 8.9 (Afanas'ev and Stesmans, 2000), and MgO's barriers on GaN are 2.3 eV for holes and 0.1 for electrons, against a measured 1.2 and 2.8 (Supardan and colleagues, 2019)."], "quench_ps": 13.8, "partly_crystallised": false, "strongest_bragg_peak_of_the_cations": 0.229, "barriers_ev": {"electrons": 0.259, "holes": 0.154}, "r2scan_gap_at_one_k_point_ev": 1.779, "largest_force_left_ev_angstrom": 0.076, "structure_from_learned_potential": {"lattice_angstrom": [[9.567, 5.524, 0.0], [-9.567, 5.524, 0.0], [0.0, 0.0, 48.426]], "sites_fractional": [["Ga", 0.9989, 0.5017, 0.5793], ["Ga", 0.17, 0.8317, 0.5711], ["Ga", 0.9922, 0.9932, 0.5832], ["Ga", 0.1627, 0.3393, 0.5825], ["Ga", 0.3374, 0.6732, 0.5781], ["Ga", 0.3272, 0.1718, 0.5821], ["Ga", 0.5035, 0.5015, 0.5811], ["Ga", 0.6654, 0.84, 0.5804], ["Ga", 0.5003, 0.0035, 0.5814], ["Ga", 0.666, 0.3314, 0.5803], ["Ga", 0.8353, 0.6668, 0.5699], ["Ga", 0.8358, 0.1643, 0.5791], ["N", 0.1648, 0.6637, 0.5641], ["N", 0.3324, 0.0056, 0.5672], ["N", 0.1585, 0.1662, 0.5691], ["N", 0.3368, 0.5027, 0.5673], ["N", 0.5029, 0.841, 0.5655], ["N", 0.4979, 0.3319, 0.5672], ["N", 0.6681, 0.6698, 0.5666], ["N", 0.8344, 0.9958, 0.5659], ["N", 0.6672, 0.1667, 0.5664], ["N", 0.8304, 0.4973, 0.5653], ["N", 0.0033, 0.8345, 0.5645], ["N", 0.0009, 0.3375, 0.5659], ["Ga", 0.1663, 0.6641, 0.5242], ["Ga", 0.3366, 0.0039, 0.5256], ["Ga", 0.1651, 0.1669, 0.5275], ["Ga", 0.3332, 0.4993, 0.5266], ["Ga", 0.5009, 0.8352, 0.5258], ["Ga", 0.4998, 0.3331, 0.5266], ["Ga", 0.6634, 0.6671, 0.5252], ["Ga", 0.8336, 0.9994, 0.5261], ["Ga", 0.6671, 0.1662, 0.5263], ["Ga", 0.8329, 0.4965, 0.5246], ["Ga", 0.0011, 0.8362, 0.5237], ["Ga", 0.0007, 0.3332, 0.5261], ["N", 0.0, 0.5, 0.5125], ["N", 0.1667, 0.8333, 0.5125], ["N", 0.0, 0.0, 0.5125], ["N", 0.1667, 0.3333, 0.5125], ["N", 0.3333, 0.6667, 0.5125], ["N", 0.3333, 0.1667, 0.5125], ["N", 0.5, 0.5, 0.5125], ["N", 0.6667, 0.8333, 0.5125], ["N", 0.5, 0.0, 0.5125], ["N", 0.6667, 0.3333, 0.5125], ["N", 0.8333, 0.6667, 0.5125], ["N", 0.8333, 0.1667, 0.5125], ["Ga", 0.0, 0.5, 0.4721], ["Ga", 0.1667, 0.8333, 0.4721], ["Ga", 0.0, 0.0, 0.4721], ["Ga", 0.1667, 0.3333, 0.4721], ["Ga", 0.3333, 0.6667, 0.4721], ["Ga", 0.3333, 0.1667, 0.4721], ["Ga", 0.5, 0.5, 0.4721], ["Ga", 0.6667, 0.8333, 0.4721], ["Ga", 0.5, 0.0, 0.4721], ["Ga", 0.6667, 0.3333, 0.4721], ["Ga", 0.8333, 0.6667, 0.4721], ["Ga", 0.8333, 0.1667, 0.4721], ["N", 0.1667, 0.6667, 0.4589], ["N", 0.3333, 1.0, 0.4589], ["N", 0.1667, 0.1667, 0.4589], ["N", 0.3333, 0.5, 0.4589], ["N", 0.5, 0.8333, 0.4589], ["N", 0.5, 0.3333, 0.4589], ["N", 0.6667, 0.6667, 0.4589], ["N", 0.8333, 1.0, 0.4589], ["N", 0.6667, 0.1667, 0.4589], ["N", 0.8333, 0.5, 0.4589], ["N", 0.0, 0.8333, 0.4589], ["N", 1.0, 0.3333, 0.4589], ["Ga", 0.1667, 0.6667, 0.4185], ["Ga", 0.3333, 1.0, 0.4185], ["Ga", 0.1667, 0.1667, 0.4185], ["Ga", 0.3333, 0.5, 0.4185], ["Ga", 0.5, 0.8333, 0.4185], ["Ga", 0.5, 0.3333, 0.4185], ["Ga", 0.6667, 0.6667, 0.4185], ["Ga", 0.8333, 1.0, 0.4185], ["Ga", 0.6667, 0.1667, 0.4185], ["Ga", 0.8333, 0.5, 0.4185], ["Ga", 0.0, 0.8333, 0.4185], ["Ga", 1.0, 0.3333, 0.4185], ["N", 0.0, 0.5, 0.4053], ["N", 0.1667, 0.8333, 0.4053], ["N", 0.0, 0.0, 0.4053], ["N", 0.1667, 0.3333, 0.4053], ["N", 0.3333, 0.6667, 0.4053], ["N", 0.3333, 0.1667, 0.4053], ["N", 0.5, 0.5, 0.4053], ["N", 0.6667, 0.8333, 0.4053], ["N", 0.5, 0.0, 0.4053], ["N", 0.6667, 0.3333, 0.4053], ["N", 0.8333, 0.6667, 0.4053], ["N", 0.8333, 0.1667, 0.4053], ["Ga", 0.0, 0.5, 0.3649], ["Ga", 0.1667, 0.8333, 0.3649], ["Ga", 0.0, 0.0, 0.3649], ["Ga", 0.1667, 0.3333, 0.3649], ["Ga", 0.3333, 0.6667, 0.3649], ["Ga", 0.3333, 0.1667, 0.3649], ["Ga", 0.5, 0.5, 0.3649], ["Ga", 0.6667, 0.8333, 0.3649], ["Ga", 0.5, 0.0, 0.3649], ["Ga", 0.6667, 0.3333, 0.3649], ["Ga", 0.8333, 0.6667, 0.3649], ["Ga", 0.8333, 0.1667, 0.3649], ["N", 0.1667, 0.6667, 0.3516], ["N", 0.3333, 1.0, 0.3516], ["N", 0.1667, 0.1667, 0.3516], ["N", 0.3333, 0.5, 0.3516], ["N", 0.5, 0.8333, 0.3516], ["N", 0.5, 0.3333, 0.3516], ["N", 0.6667, 0.6667, 0.3516], ["N", 0.8333, 1.0, 0.3516], ["N", 0.6667, 0.1667, 0.3516], ["N", 0.8333, 0.5, 0.3516], ["N", 0.0, 0.8333, 0.3516], ["N", 1.0, 0.3333, 0.3516], ["H", 0.3333, 1.0, 0.3306], ["H", 0.1667, 0.1667, 0.3306], ["H", 0.3333, 0.5, 0.3306], ["H", 0.5, 0.8333, 0.3306], ["H", 0.6667, 0.6667, 0.3306], ["H", 0.6667, 0.1667, 0.3306], ["H", 0.8333, 0.5, 0.3306], ["H", 0.0, 0.8333, 0.3306], ["H", 1.0, 0.3333, 0.3306], ["Ga", 0.0021, 0.502, 0.9974], ["Ga", 0.1675, 0.8362, 0.9992], ["Ga", 0.0003, 0.0002, 0.9996], ["Ga", 0.1647, 0.3292, 0.9991], ["Ga", 0.335, 0.6698, 0.008], ["Ga", 0.3323, 0.1658, 1.0], ["Ga", 0.5002, 0.4989, 0.0004], ["Ga", 0.6664, 0.8324, 0.9999], ["Ga", 0.4956, 0.9967, 0.9986], ["Ga", 0.6682, 0.3365, 0.9983], ["Ga", 0.8323, 0.6647, 0.9984], ["Ga", 0.8325, 0.1683, 0.0073], ["N", 0.1662, 0.668, 0.0133], ["N", 0.3327, 0.0006, 0.0136], ["N", 0.1654, 0.1653, 0.0134], ["N", 0.3311, 0.4988, 0.0133], ["N", 0.5035, 0.8346, 0.0145], ["N", 0.5001, 0.3324, 0.0132], ["N", 0.6669, 0.6664, 0.0131], ["N", 0.8332, 0.0006, 0.0134], ["N", 0.6637, 0.1662, 0.0127], ["N", 0.8364, 0.5007, 0.0125], ["N", 0.9977, 0.8326, 0.0127], ["N", 0.0008, 0.3353, 0.0132], ["Ga", 0.1643, 0.667, 0.0541], ["Ga", 0.3329, 0.0, 0.0534], ["Ga", 0.1668, 0.1661, 0.0535], ["Ga", 0.3334, 0.498, 0.0543], ["Ga", 0.5025, 0.8356, 0.0546], ["Ga", 0.5001, 0.3327, 0.0533], ["Ga", 0.6673, 0.6663, 0.0533], ["Ga", 0.8338, 0.9985, 0.0543], ["Ga", 0.6641, 0.167, 0.0539], ["Ga", 0.8337, 0.5003, 0.0527], ["Ga", 0.9994, 0.8327, 0.053], ["Ga", 0.0022, 0.3359, 0.054], ["N", 0.0, 0.5, 0.0668], ["N", 0.1667, 0.8333, 0.0668], ["N", 0.0, 0.0, 0.0668], ["N", 0.1667, 0.3333, 0.0668], ["N", 0.3333, 0.6667, 0.0668], ["N", 0.3333, 0.1667, 0.0668], ["N", 0.5, 0.5, 0.0668], ["N", 0.6667, 0.8333, 0.0668], ["N", 0.5, 0.0, 0.0668], ["N", 0.6667, 0.3333, 0.0668], ["N", 0.8333, 0.6667, 0.0668], ["N", 0.8333, 0.1667, 0.0668], ["Ga", 0.0, 0.5, 0.1073], ["Ga", 0.1667, 0.8333, 0.1073], ["Ga", 0.0, 0.0, 0.1073], ["Ga", 0.1667, 0.3333, 0.1073], ["Ga", 0.3333, 0.6667, 0.1073], ["Ga", 0.3333, 0.1667, 0.1073], ["Ga", 0.5, 0.5, 0.1073], ["Ga", 0.6667, 0.8333, 0.1073], ["Ga", 0.5, 0.0, 0.1073], ["Ga", 0.6667, 0.3333, 0.1073], ["Ga", 0.8333, 0.6667, 0.1073], ["Ga", 0.8333, 0.1667, 0.1073], ["N", 0.1667, 0.6667, 0.1205], ["N", 0.3333, 1.0, 0.1205], ["N", 0.1667, 0.1667, 0.1205], ["N", 0.3333, 0.5, 0.1205], ["N", 0.5, 0.8333, 0.1205], ["N", 0.5, 0.3333, 0.1205], ["N", 0.6667, 0.6667, 0.1205], ["N", 0.8333, 1.0, 0.1205], ["N", 0.6667, 0.1667, 0.1205], ["N", 0.8333, 0.5, 0.1205], ["N", 0.0, 0.8333, 0.1205], ["N", 1.0, 0.3333, 0.1205], ["Ga", 0.1667, 0.6667, 0.1609], ["Ga", 0.3333, 1.0, 0.1609], ["Ga", 0.1667, 0.1667, 0.1609], ["Ga", 0.3333, 0.5, 0.1609], ["Ga", 0.5, 0.8333, 0.1609], ["Ga", 0.5, 0.3333, 0.1609], ["Ga", 0.6667, 0.6667, 0.1609], ["Ga", 0.8333, 1.0, 0.1609], ["Ga", 0.6667, 0.1667, 0.1609], ["Ga", 0.8333, 0.5, 0.1609], ["Ga", 0.0, 0.8333, 0.1609], ["Ga", 1.0, 0.3333, 0.1609], ["N", 0.0, 0.5, 0.1741], ["N", 0.1667, 0.8333, 0.1741], ["N", 0.0, 0.0, 0.1741], ["N", 0.1667, 0.3333, 0.1741], ["N", 0.3333, 0.6667, 0.1741], ["N", 0.3333, 0.1667, 0.1741], ["N", 0.5, 0.5, 0.1741], ["N", 0.6667, 0.8333, 0.1741], ["N", 0.5, 0.0, 0.1741], ["N", 0.6667, 0.3333, 0.1741], ["N", 0.8333, 0.6667, 0.1741], ["N", 0.8333, 0.1667, 0.1741], ["Ga", 0.0, 0.5, 0.2145], ["Ga", 0.1667, 0.8333, 0.2145], ["Ga", 0.0, 0.0, 0.2145], ["Ga", 0.1667, 0.3333, 0.2145], ["Ga", 0.3333, 0.6667, 0.2145], ["Ga", 0.3333, 0.1667, 0.2145], ["Ga", 0.5, 0.5, 0.2145], ["Ga", 0.6667, 0.8333, 0.2145], ["Ga", 0.5, 0.0, 0.2145], ["Ga", 0.6667, 0.3333, 0.2145], ["Ga", 0.8333, 0.6667, 0.2145], ["Ga", 0.8333, 0.1667, 0.2145], ["N", 0.1667, 0.6667, 0.2277], ["N", 0.3333, 1.0, 0.2277], ["N", 0.1667, 0.1667, 0.2277], ["N", 0.3333, 0.5, 0.2277], ["N", 0.5, 0.8333, 0.2277], ["N", 0.5, 0.3333, 0.2277], ["N", 0.6667, 0.6667, 0.2277], ["N", 0.8333, 1.0, 0.2277], ["N", 0.6667, 0.1667, 0.2277], ["N", 0.8333, 0.5, 0.2277], ["N", 0.0, 0.8333, 0.2277], ["N", 1.0, 0.3333, 0.2277], ["H", 0.3333, 1.0, 0.2488], ["H", 0.1667, 0.1667, 0.2488], ["H", 0.3333, 0.5, 0.2488], ["H", 0.5, 0.8333, 0.2488], ["H", 0.6667, 0.6667, 0.2488], ["H", 0.6667, 0.1667, 0.2488], ["H", 0.8333, 0.5, 0.2488], ["H", 0.0, 0.8333, 0.2488], ["H", 1.0, 0.3333, 0.2488], ["O", 0.8623, 0.1563, 0.615], ["O", 0.3206, 0.1835, 0.621], ["La", 0.8242, 0.468, 0.8356], ["In", 0.7014, 0.691, 0.7856], ["O", 0.2572, 0.6495, 0.7721], ["In", 0.8114, 0.7168, 0.8796], ["O", 0.827, 0.6614, 0.9602], ["O", 0.3539, 0.0759, 0.8559], ["In", 0.8231, 0.997, 0.9357], ["O", 0.7462, 0.5281, 0.7901], ["O", 0.3024, 0.3429, 0.9114], ["O", 0.625, 0.6834, 0.865], ["In", 0.9964, 0.8255, 0.938], ["O", 0.1624, 0.3238, 0.9621], ["In", 0.5027, 0.2003, 0.6382], ["O", 0.7488, 0.276, 0.811], ["In", 0.3448, 0.9819, 0.9371], ["O", 0.1616, 0.8377, 0.9618], ["In", 0.0161, 0.8728, 0.8128], ["O", 0.3549, 0.6014, 0.6588], ["La", 0.6231, 0.5659, 0.7126], ["O", 0.8278, 0.8696, 0.8078], ["O", 0.1712, 0.083, 0.7522], ["O", 0.5341, 0.5098, 0.6189], ["O", 0.9448, 0.7319, 0.6642], ["O", 0.6371, 0.5016, 0.911], ["O", 0.6848, 0.0157, 0.9105], ["In", 0.9278, 0.2177, 0.7388], ["O", 0.1262, 0.6662, 0.7187], ["O", 0.6776, 0.8388, 0.9624], ["O", 0.7725, 0.3372, 0.8838], ["O", 0.6954, 0.7766, 0.6795], ["La", 0.1497, 0.9307, 0.6499], ["O", 0.3741, 0.3883, 0.6828], ["La", 0.2639, 0.5505, 0.7032], ["In", 0.4767, 0.482, 0.8807], ["In", 0.6397, 0.662, 0.9382], ["O", 0.0499, 0.474, 0.6735], ["O", 0.4759, 0.9568, 0.9631], ["O", 0.1596, 0.9638, 0.698], ["In", 0.3517, 0.4205, 0.6416], ["O", 0.9567, 0.7464, 0.8484], ["La", 0.2378, 0.5267, 0.9348], ["O", 0.6936, 0.0848, 0.6715], ["O", 0.1631, 0.9884, 0.915], ["O", 0.7245, 0.776, 0.7445], ["In", 0.4472, 0.0023, 0.8258], ["In", 0.1333, 0.1989, 0.7808], ["O", 0.818, 0.8256, 0.9155], ["In", 0.2361, 0.6865, 0.8129], ["La", 0.7602, 0.7161, 0.6378], ["La", 0.3034, 0.2045, 0.7122], ["O", 0.1769, 0.3867, 0.6197], ["O", 0.3295, 0.3501, 0.7931], ["In", 0.1637, 0.167, 0.9355], ["In", 0.3396, 0.5101, 0.7704], ["O", 0.8378, 0.3459, 0.7431], ["O", 0.5505, 0.3691, 0.8523], ["In", 0.4983, 0.3341, 0.9395], ["La", 0.6308, 0.2012, 0.7063], ["O", 0.3245, 0.8299, 0.9068], ["In", 0.7458, 0.9664, 0.6969], ["La", 0.6294, 0.2909, 0.7743], ["O", 0.4418, 0.8106, 0.7043], ["La", 0.963, 0.8787, 0.7298], ["La", 0.8593, 0.4687, 0.927], ["In", 0.5496, 0.2084, 0.8761], ["O", 0.987, 0.1579, 0.9119], ["O", 0.7042, 0.0526, 0.7321], ["O", 0.9534, 0.0823, 0.7109], ["La", 0.5251, 0.8421, 0.7535], ["O", 0.6505, 0.8246, 0.6179], ["O", 0.9721, 0.91, 0.6174], ["O", 0.1577, 0.3514, 0.7437], ["O", 0.2289, 0.8764, 0.8105], ["La", 0.498, 0.8537, 0.6489], ["O", 0.3916, 0.9974, 0.7399], ["In", 0.2862, 0.8672, 0.7046], ["O", 0.5616, 0.9758, 0.7948], ["O", 0.0269, 0.5055, 0.9605], ["O", 0.6825, 0.3375, 0.6183], ["O", 0.6742, 0.3473, 0.9609], ["O", 0.2983, 0.3778, 0.8547], ["O", 0.3282, 0.7314, 0.6123], ["O", 0.6115, 0.0626, 0.8574], ["O", 0.9491, 0.204, 0.8534], ["O", 0.8565, 0.628, 0.7246], ["O", 0.0365, 0.8128, 0.7713], ["O", 0.2472, 0.7982, 0.6614], ["La", 0.9928, 0.5793, 0.7612], ["O", 0.993, 0.5242, 0.6164], ["In", 0.1765, 0.5907, 0.6387], ["In", 0.9448, 0.5789, 0.6899], ["O", 0.4907, 0.0244, 0.6189], ["O", 0.426, 0.1271, 0.677], ["O", 0.137, 0.0893, 0.8167], ["O", 0.7496, 0.3975, 0.6802], ["O", 0.512, 0.6778, 0.7895], ["In", 0.346, 0.2439, 0.83], ["In", 0.2665, 0.9859, 0.7729], ["In", 0.126, 0.3094, 0.8797], ["O", 0.4654, 0.637, 0.9131], ["O", 0.5309, 0.3288, 0.7308], ["O", 0.9339, 0.1594, 0.7792], ["O", 0.4899, 0.4966, 0.9627], ["O", 0.4425, 0.578, 0.7328], ["O", 0.9912, 0.004, 0.9611], ["In", 0.8111, 0.1709, 0.884], ["O", 0.3445, 0.785, 0.8479], ["O", 0.3282, 0.1649, 0.9617], ["La", 0.7886, 0.0749, 0.8156], ["O", 0.4249, 0.1517, 0.7989], ["La", 0.1829, 0.8511, 0.8758], ["La", 0.5116, 0.8235, 0.8839], ["La", 0.858, 0.3028, 0.6441], ["O", 0.4795, 0.1705, 0.9155], ["O", 0.9601, 0.6851, 0.9033], ["O", 0.0877, 0.454, 0.9007], ["O", 0.0254, 0.5556, 0.8115]]}, "structure_after_r2scan": {"lattice_angstrom": [[9.567, 5.524, 0.0], [-9.567, 5.524, 0.0], [0.0, 0.0, 48.426]], "sites_fractional": [["Ga", 0.998, 0.4999, 0.579], ["Ga", 0.1707, 0.8301, 0.5723], ["Ga", 0.9916, 0.9924, 0.583], ["Ga", 0.1623, 0.3389, 0.5824], ["Ga", 0.336, 0.6731, 0.5783], ["Ga", 0.3262, 0.1697, 0.5821], ["Ga", 0.5025, 0.5006, 0.5812], ["Ga", 0.6642, 0.8389, 0.5807], ["Ga", 0.5002, 0.0032, 0.5813], ["Ga", 0.6646, 0.3309, 0.5805], ["Ga", 0.8363, 0.6674, 0.571], ["Ga", 0.8354, 0.1642, 0.5794], ["N", 0.1636, 0.6622, 0.5638], ["N", 0.3322, 0.0045, 0.567], ["N", 0.1582, 0.1658, 0.5689], ["N", 0.3369, 0.5033, 0.5672], ["N", 0.5022, 0.8404, 0.5655], ["N", 0.4968, 0.3313, 0.5672], ["N", 0.6681, 0.6693, 0.5667], ["N", 0.8335, 0.9954, 0.566], ["N", 0.6673, 0.1669, 0.5663], ["N", 0.8293, 0.497, 0.5654], ["N", 0.0044, 0.8344, 0.5646], ["N", 0.0004, 0.3361, 0.5657], ["Ga", 0.1662, 0.6643, 0.5244], ["Ga", 0.3361, 0.0034, 0.5259], ["Ga", 0.165, 0.167, 0.5277], ["Ga", 0.3332, 0.4996, 0.5268], ["Ga", 0.5009, 0.8352, 0.526], ["Ga", 0.4996, 0.333, 0.5268], ["Ga", 0.6638, 0.6671, 0.5256], ["Ga", 0.8335, 0.9994, 0.5264], ["Ga", 0.6672, 0.1663, 0.5265], ["Ga", 0.8326, 0.4968, 0.525], ["Ga", 0.0013, 0.8361, 0.5242], ["Ga", 0.0006, 0.3331, 0.5262], ["N", 0.0, 0.5, 0.5125], ["N", 0.1667, 0.8333, 0.5125], ["N", 0.0, 0.0, 0.5125], ["N", 0.1667, 0.3333, 0.5125], ["N", 0.3333, 0.6667, 0.5125], ["N", 0.3333, 0.1667, 0.5125], ["N", 0.5, 0.5, 0.5125], ["N", 0.6667, 0.8333, 0.5125], ["N", 0.5, 0.0, 0.5125], ["N", 0.6667, 0.3333, 0.5125], ["N", 0.8333, 0.6667, 0.5125], ["N", 0.8333, 0.1667, 0.5125], ["Ga", 0.0, 0.5, 0.4721], ["Ga", 0.1667, 0.8333, 0.4721], ["Ga", 0.0, 0.0, 0.4721], ["Ga", 0.1667, 0.3333, 0.4721], ["Ga", 0.3333, 0.6667, 0.4721], ["Ga", 0.3333, 0.1667, 0.4721], ["Ga", 0.5, 0.5, 0.4721], ["Ga", 0.6667, 0.8333, 0.4721], ["Ga", 0.5, 0.0, 0.4721], ["Ga", 0.6667, 0.3333, 0.4721], ["Ga", 0.8333, 0.6667, 0.4721], ["Ga", 0.8333, 0.1667, 0.4721], ["N", 0.1667, 0.6667, 0.4589], ["N", 0.3333, 1.0, 0.4589], ["N", 0.1667, 0.1667, 0.4589], ["N", 0.3333, 0.5, 0.4589], ["N", 0.5, 0.8333, 0.4589], ["N", 0.5, 0.3333, 0.4589], ["N", 0.6667, 0.6667, 0.4589], ["N", 0.8333, 1.0, 0.4589], ["N", 0.6667, 0.1667, 0.4589], ["N", 0.8333, 0.5, 0.4589], ["N", 0.0, 0.8333, 0.4589], ["N", 1.0, 0.3333, 0.4589], ["Ga", 0.1667, 0.6667, 0.4185], ["Ga", 0.3333, 1.0, 0.4185], ["Ga", 0.1667, 0.1667, 0.4185], ["Ga", 0.3333, 0.5, 0.4185], ["Ga", 0.5, 0.8333, 0.4185], ["Ga", 0.5, 0.3333, 0.4185], ["Ga", 0.6667, 0.6667, 0.4185], ["Ga", 0.8333, 1.0, 0.4185], ["Ga", 0.6667, 0.1667, 0.4185], ["Ga", 0.8333, 0.5, 0.4185], ["Ga", 0.0, 0.8333, 0.4185], ["Ga", 1.0, 0.3333, 0.4185], ["N", 0.0, 0.5, 0.4053], ["N", 0.1667, 0.8333, 0.4053], ["N", 0.0, 0.0, 0.4053], ["N", 0.1667, 0.3333, 0.4053], ["N", 0.3333, 0.6667, 0.4053], ["N", 0.3333, 0.1667, 0.4053], ["N", 0.5, 0.5, 0.4053], ["N", 0.6667, 0.8333, 0.4053], ["N", 0.5, 0.0, 0.4053], ["N", 0.6667, 0.3333, 0.4053], ["N", 0.8333, 0.6667, 0.4053], ["N", 0.8333, 0.1667, 0.4053], ["Ga", 0.0, 0.5, 0.3649], ["Ga", 0.1667, 0.8333, 0.3649], ["Ga", 0.0, 0.0, 0.3649], ["Ga", 0.1667, 0.3333, 0.3649], ["Ga", 0.3333, 0.6667, 0.3649], ["Ga", 0.3333, 0.1667, 0.3649], ["Ga", 0.5, 0.5, 0.3649], ["Ga", 0.6667, 0.8333, 0.3649], ["Ga", 0.5, 0.0, 0.3649], ["Ga", 0.6667, 0.3333, 0.3649], ["Ga", 0.8333, 0.6667, 0.3649], ["Ga", 0.8333, 0.1667, 0.3649], ["N", 0.1667, 0.6667, 0.3516], ["N", 0.3333, 1.0, 0.3516], ["N", 0.1667, 0.1667, 0.3516], ["N", 0.3333, 0.5, 0.3516], ["N", 0.5, 0.8333, 0.3516], ["N", 0.5, 0.3333, 0.3516], ["N", 0.6667, 0.6667, 0.3516], ["N", 0.8333, 1.0, 0.3516], ["N", 0.6667, 0.1667, 0.3516], ["N", 0.8333, 0.5, 0.3516], ["N", 0.0, 0.8333, 0.3516], ["N", 1.0, 0.3333, 0.3516], ["H", 0.3333, 1.0, 0.3306], ["H", 0.1667, 0.1667, 0.3306], ["H", 0.3333, 0.5, 0.3306], ["H", 0.5, 0.8333, 0.3306], ["H", 0.6667, 0.6667, 0.3306], ["H", 0.6667, 0.1667, 0.3306], ["H", 0.8333, 0.5, 0.3306], ["H", 0.0, 0.8333, 0.3306], ["H", 1.0, 0.3333, 0.3306], ["Ga", 0.0024, 0.5012, 0.9972], ["Ga", 0.1681, 0.8359, 0.999], ["Ga", 0.0011, 0.9999, 0.9994], ["Ga", 0.1649, 0.3283, 0.9987], ["Ga", 0.3355, 0.6698, 0.0075], ["Ga", 0.3329, 0.1651, 0.9998], ["Ga", 0.5005, 0.4985, 0.0002], ["Ga", 0.6671, 0.8321, 0.9996], ["Ga", 0.4963, 0.9966, 0.9987], ["Ga", 0.6681, 0.3363, 0.9983], ["Ga", 0.8329, 0.6643, 0.9984], ["Ga", 0.8329, 0.1683, 0.0071], ["N", 0.1665, 0.6676, 0.0133], ["N", 0.3331, 1.0, 0.0137], ["N", 0.166, 0.1649, 0.0134], ["N", 0.3314, 0.4986, 0.0132], ["N", 0.5043, 0.8344, 0.0144], ["N", 0.5002, 0.3322, 0.0132], ["N", 0.6674, 0.666, 0.0132], ["N", 0.834, 0.0005, 0.0133], ["N", 0.6643, 0.1665, 0.0128], ["N", 0.8369, 0.5003, 0.0125], ["N", 0.9985, 0.8325, 0.0127], ["N", 0.0017, 0.335, 0.0132], ["Ga", 0.1644, 0.6671, 0.0539], ["Ga", 0.3328, 0.0001, 0.0533], ["Ga", 0.1669, 0.166, 0.0533], ["Ga", 0.3333, 0.498, 0.054], ["Ga", 0.5025, 0.8355, 0.0544], ["Ga", 0.5, 0.3327, 0.0532], ["Ga", 0.6674, 0.6663, 0.0531], ["Ga", 0.8339, 0.9985, 0.0541], ["Ga", 0.6641, 0.1671, 0.0537], ["Ga", 0.8337, 0.5003, 0.0526], ["Ga", 0.9994, 0.8327, 0.0529], ["Ga", 0.0023, 0.3359, 0.0538], ["N", 0.0, 0.5, 0.0668], ["N", 0.1667, 0.8333, 0.0668], ["N", 0.0, 0.0, 0.0668], ["N", 0.1667, 0.3333, 0.0668], ["N", 0.3333, 0.6667, 0.0668], ["N", 0.3333, 0.1667, 0.0668], ["N", 0.5, 0.5, 0.0668], ["N", 0.6667, 0.8333, 0.0668], ["N", 0.5, 0.0, 0.0668], ["N", 0.6667, 0.3333, 0.0668], ["N", 0.8333, 0.6667, 0.0668], ["N", 0.8333, 0.1667, 0.0668], ["Ga", 0.0, 0.5, 0.1073], ["Ga", 0.1667, 0.8333, 0.1073], ["Ga", 0.0, 0.0, 0.1073], ["Ga", 0.1667, 0.3333, 0.1073], ["Ga", 0.3333, 0.6667, 0.1073], ["Ga", 0.3333, 0.1667, 0.1073], ["Ga", 0.5, 0.5, 0.1073], ["Ga", 0.6667, 0.8333, 0.1073], ["Ga", 0.5, 0.0, 0.1073], ["Ga", 0.6667, 0.3333, 0.1073], ["Ga", 0.8333, 0.6667, 0.1073], ["Ga", 0.8333, 0.1667, 0.1073], ["N", 0.1667, 0.6667, 0.1205], ["N", 0.3333, 1.0, 0.1205], ["N", 0.1667, 0.1667, 0.1205], ["N", 0.3333, 0.5, 0.1205], ["N", 0.5, 0.8333, 0.1205], ["N", 0.5, 0.3333, 0.1205], ["N", 0.6667, 0.6667, 0.1205], ["N", 0.8333, 1.0, 0.1205], ["N", 0.6667, 0.1667, 0.1205], ["N", 0.8333, 0.5, 0.1205], ["N", 0.0, 0.8333, 0.1205], ["N", 1.0, 0.3333, 0.1205], ["Ga", 0.1667, 0.6667, 0.1609], ["Ga", 0.3333, 1.0, 0.1609], ["Ga", 0.1667, 0.1667, 0.1609], ["Ga", 0.3333, 0.5, 0.1609], ["Ga", 0.5, 0.8333, 0.1609], ["Ga", 0.5, 0.3333, 0.1609], ["Ga", 0.6667, 0.6667, 0.1609], ["Ga", 0.8333, 1.0, 0.1609], ["Ga", 0.6667, 0.1667, 0.1609], ["Ga", 0.8333, 0.5, 0.1609], ["Ga", 0.0, 0.8333, 0.1609], ["Ga", 1.0, 0.3333, 0.1609], ["N", 0.0, 0.5, 0.1741], ["N", 0.1667, 0.8333, 0.1741], ["N", 0.0, 0.0, 0.1741], ["N", 0.1667, 0.3333, 0.1741], ["N", 0.3333, 0.6667, 0.1741], ["N", 0.3333, 0.1667, 0.1741], ["N", 0.5, 0.5, 0.1741], ["N", 0.6667, 0.8333, 0.1741], ["N", 0.5, 0.0, 0.1741], ["N", 0.6667, 0.3333, 0.1741], ["N", 0.8333, 0.6667, 0.1741], ["N", 0.8333, 0.1667, 0.1741], ["Ga", 0.0, 0.5, 0.2145], ["Ga", 0.1667, 0.8333, 0.2145], ["Ga", 0.0, 0.0, 0.2145], ["Ga", 0.1667, 0.3333, 0.2145], ["Ga", 0.3333, 0.6667, 0.2145], ["Ga", 0.3333, 0.1667, 0.2145], ["Ga", 0.5, 0.5, 0.2145], ["Ga", 0.6667, 0.8333, 0.2145], ["Ga", 0.5, 0.0, 0.2145], ["Ga", 0.6667, 0.3333, 0.2145], ["Ga", 0.8333, 0.6667, 0.2145], ["Ga", 0.8333, 0.1667, 0.2145], ["N", 0.1667, 0.6667, 0.2277], ["N", 0.3333, 1.0, 0.2277], ["N", 0.1667, 0.1667, 0.2277], ["N", 0.3333, 0.5, 0.2277], ["N", 0.5, 0.8333, 0.2277], ["N", 0.5, 0.3333, 0.2277], ["N", 0.6667, 0.6667, 0.2277], ["N", 0.8333, 1.0, 0.2277], ["N", 0.6667, 0.1667, 0.2277], ["N", 0.8333, 0.5, 0.2277], ["N", 0.0, 0.8333, 0.2277], ["N", 1.0, 0.3333, 0.2277], ["H", 0.3333, 1.0, 0.2488], ["H", 0.1667, 0.1667, 0.2488], ["H", 0.3333, 0.5, 0.2488], ["H", 0.5, 0.8333, 0.2488], ["H", 0.6667, 0.6667, 0.2488], ["H", 0.6667, 0.1667, 0.2488], ["H", 0.8333, 0.5, 0.2488], ["H", 0.0, 0.8333, 0.2488], ["H", 1.0, 0.3333, 0.2488], ["O", 0.8643, 0.1609, 0.6153], ["O", 0.3176, 0.1778, 0.6206], ["La", 0.8346, 0.4686, 0.8361], ["In", 0.6957, 0.6902, 0.7884], ["O", 0.2598, 0.6566, 0.7713], ["In", 0.8134, 0.7133, 0.8798], ["O", 0.8282, 0.6603, 0.9603], ["O", 0.3586, 0.0759, 0.8563], ["In", 0.8264, 0.9946, 0.9353], ["O", 0.7494, 0.5325, 0.7919], ["O", 0.3116, 0.3383, 0.9117], ["O", 0.6278, 0.6822, 0.8652], ["In", 0.9988, 0.8235, 0.9379], ["O", 0.1625, 0.3208, 0.9618], ["In", 0.4996, 0.1979, 0.6388], ["O", 0.7509, 0.2768, 0.8114], ["In", 0.348, 0.9809, 0.9369], ["O", 0.1642, 0.8359, 0.9617], ["In", 0.0172, 0.8725, 0.8136], ["O", 0.3531, 0.6042, 0.6582], ["La", 0.6245, 0.5689, 0.7143], ["O", 0.8276, 0.8688, 0.81], ["O", 0.1731, 0.0851, 0.7533], ["O", 0.5313, 0.5094, 0.6189], ["O", 0.9399, 0.7259, 0.663], ["O", 0.6408, 0.5014, 0.9111], ["O", 0.6889, 0.0165, 0.9107], ["In", 0.926, 0.2199, 0.7395], ["O", 0.1245, 0.6639, 0.7184], ["O", 0.6798, 0.8381, 0.9623], ["O", 0.7775, 0.3373, 0.8841], ["O", 0.6962, 0.781, 0.6803], ["La", 0.1417, 0.9312, 0.6509], ["O", 0.3635, 0.3869, 0.6833], ["La", 0.2649, 0.5528, 0.7032], ["In", 0.4809, 0.4797, 0.8803], ["In", 0.6418, 0.6607, 0.9382], ["O", 0.0476, 0.4748, 0.6732], ["O", 0.4796, 0.9585, 0.9632], ["O", 0.1517, 0.9603, 0.6993], ["In", 0.3492, 0.4227, 0.6421], ["O", 0.9607, 0.744, 0.8489], ["La", 0.2403, 0.5248, 0.9339], ["O", 0.691, 0.0877, 0.671], ["O", 0.1654, 0.9865, 0.915], ["O", 0.7215, 0.774, 0.7469], ["In", 0.4506, 0.0017, 0.826], ["In", 0.1339, 0.2005, 0.782], ["O", 0.8206, 0.8231, 0.9154], ["In", 0.2429, 0.6879, 0.8129], ["La", 0.7532, 0.7171, 0.6388], ["La", 0.2989, 0.2039, 0.7129], ["O", 0.1786, 0.3895, 0.619], ["O", 0.332, 0.3518, 0.7933], ["In", 0.1654, 0.164, 0.9353], ["In", 0.3349, 0.5104, 0.7709], ["O", 0.8345, 0.3471, 0.7438], ["O", 0.5544, 0.3684, 0.8524], ["In", 0.4959, 0.3317, 0.939], ["La", 0.6258, 0.1992, 0.7073], ["O", 0.3273, 0.8276, 0.907], ["In", 0.7527, 0.9757, 0.696], ["La", 0.6291, 0.2998, 0.7756], ["O", 0.4392, 0.8127, 0.7036], ["La", 0.9597, 0.8832, 0.7324], ["La", 0.8555, 0.4668, 0.9271], ["In", 0.5542, 0.2078, 0.8761], ["O", 0.9915, 0.1543, 0.9112], ["O", 0.7052, 0.0532, 0.7315], ["O", 0.9579, 0.0884, 0.7108], ["La", 0.5248, 0.8419, 0.7533], ["O", 0.6445, 0.8249, 0.6179], ["O", 0.9667, 0.9063, 0.6169], ["O", 0.1541, 0.3554, 0.745], ["O", 0.2315, 0.8749, 0.8111], ["La", 0.4931, 0.8563, 0.6495], ["O", 0.3912, 0.998, 0.7397], ["In", 0.2819, 0.8673, 0.7049], ["O", 0.5634, 0.9759, 0.7945], ["O", 0.0254, 0.5015, 0.9603], ["O", 0.6786, 0.336, 0.6183], ["O", 0.6724, 0.3453, 0.961], ["O", 0.3025, 0.3758, 0.8545], ["O", 0.321, 0.7352, 0.6118], ["O", 0.6169, 0.0616, 0.8577], ["O", 0.9514, 0.2024, 0.853], ["O", 0.8585, 0.6341, 0.7248], ["O", 0.0377, 0.8133, 0.7723], ["O", 0.2434, 0.8006, 0.6611], ["La", 0.997, 0.5818, 0.7613], ["O", 0.9904, 0.5222, 0.6158], ["In", 0.1728, 0.594, 0.6389], ["In", 0.9417, 0.5785, 0.6904], ["O", 0.4922, 0.0259, 0.6186], ["O", 0.4206, 0.1243, 0.6774], ["O", 0.1399, 0.0891, 0.8172], ["O", 0.7467, 0.3953, 0.6809], ["O", 0.5051, 0.6756, 0.7909], ["In", 0.3498, 0.2428, 0.83], ["In", 0.2683, 0.9854, 0.7733], ["In", 0.1294, 0.3024, 0.8789], ["O", 0.4676, 0.6349, 0.9131], ["O", 0.5294, 0.3316, 0.7312], ["O", 0.9296, 0.145, 0.7783], ["O", 0.4914, 0.4956, 0.9627], ["O", 0.441, 0.5807, 0.7335], ["O", 0.9929, 0.002, 0.961], ["In", 0.8157, 0.1708, 0.8841], ["O", 0.3503, 0.7868, 0.8481], ["O", 0.329, 0.1618, 0.9618], ["La", 0.7888, 0.0733, 0.8155], ["O", 0.4263, 0.1499, 0.7992], ["La", 0.1878, 0.8516, 0.8756], ["La", 0.5157, 0.8227, 0.8839], ["La", 0.8538, 0.3045, 0.6446], ["O", 0.4833, 0.1692, 0.9155], ["O", 0.962, 0.6817, 0.9036], ["O", 0.0976, 0.4517, 0.8993], ["O", 0.0332, 0.5512, 0.8114]]}, "definitions": "The barrier for holes is the channel's valence edge less the insulator's, and that for electrons is the insulator's conduction edge less the channel's. By our own rule, the glass's valence edge passes over one filled level for every 20 anions, which in oxides usually puts it 0.2 to 0.7 eV under the highest, and with nitrogen can put it further. Its conduction edge passes over up to as many empty levels that are spread over fewer than ten atoms.", "run_times": ["r²SCAN and HSE06 on the channel's crystal (4 atoms): 11 s on 16 vCPUs (Intel Xeon).", "melt, quench and vibrations of the glass with PET-MAD, 6 runs (105 atoms): 1,956 to 1,993 s each on 4 vCPUs (AMD EPYC).", "r²SCAN relaxation of the glass in the DFT code, 6 runs (105 atoms): 412 to 1,468 s each on 16 vCPUs (Intel Xeon).", "levels of the glass in the DFT code, once with HSE06 and twice with dielectric-dependent PBE0, 6 runs (105 atoms): 427 to 1,311 s each on 16 vCPUs (Intel Xeon).", "melt and quench of the insulator on the channel with PET-MAD, 10 runs (287 atoms): 978 to 1,679 s each on 16 vCPUs (AMD EPYC).", "r²SCAN relaxation of the stack in the DFT code, 10 runs (377 atoms): 494 to 1,819 s each on 16 vCPUs (Intel Xeon)."]}